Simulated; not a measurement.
{"defect": "a dangling bond on Si, backed by two N and one O", "passivant": "H", "place": "4.1 Å into the amorphous Si₄O₅N₂ from interface 1, Si(001) under Si₄O₅N₂", "stack": "Si₄O₅N₂ on Si(001)", "series": ["one dangling bond's passivants (at H148, a dangling bond on Si, backed by two N and one O) in a stack of Si₄O₅N₂ on Si(001), by the passivant", "H on the dangling bonds in a stack of Si₄O₅N₂ on Si(001)"], "model": "The clean cell has 236 atoms and is 11.5 × 11.5 Å in the plane. It repeats 18 Å of Si and 11 Å of amorphous Si₄O₅N₂, with no vacuum. In the plane the Si has r²SCAN's lattice constant (a = 5.444 Å). The film is one small, fully bonded network of about 2.4 g/cm³, which stands in for the glass. The channel's atoms with one, two and three bonds to O or N number 4, 4 and 1 at interface 1, and 4, 5 and 3 at interface 2. The cell is one of 48 networks that were annealed by switching bonds under a model of springs, with six H atoms on chosen sorts of site. The learned potential PET-MAD relaxed the lowest, and r²SCAN chose among eight for a low energy, a clean gap, a small field in the channel and a usual density. The cell was aged until 47 anneals and pushes with PET-MAD proposed nothing that r²SCAN put 0.01 eV lower. r²SCAN then relaxed its atoms and its period. A real interface has many local structures, and this is only one.", "method": "Plane-wave PAW DFT in our DFT code, with waves that fade out about a cutoff of 510 eV and end at 561, the one k-point (¼, ¼, ¼) and 0.01 eV of Gaussian smearing. The meta-GGA r²SCAN and the screened hybrid HSE06 each relaxed all the atoms, at a fixed lattice. The learned potential PET-MAD, which knows no charge, relaxed 10 starts of the bare defect and 13 with the passivant, and proposed their forms. Rough neutral single points, and then the relaxed states' orbitals, suggested which charges could be stable with the Fermi level between about -1.6 and 2.7 eV on HSE06's scale below. No charge past ±4 was tried, nor past ±2 in a cell that differs from the clean one only by an O atom or an added H. r²SCAN relaxed the likeliest forms, and any that were built by rule, with the charge +1, 0 or −1 when bare and 0 with the passivant. In each charge that the passivated one held, it also relaxed any new form among the lowest two that another learned potential found from those forms and 32 or more distortions. HSE06 relaxed the lowest of them, and further starts. Each charge's lowest state was then solved again with a free spin and a search for lower electronic states. A charge counts only if it stays at the defect, and its periodic images are removed by this study's own solution of Komsa and Pasquarello's model for layered dielectrics. The single points are only of the charges that HSE06 holds. So small a cell can't show a shallow level. A layer's band edges are calculated apart, in the same functional on a k-mesh, and lined up by the potential at its inner atoms. They are the bulk material's, and lack a thin layer's confinement, though a monolayer's are those of the lone sheet. A crystal's have r²SCAN's shift from spin–orbit coupling, which nothing else has, and a glass's lie in the tails of its bands. No energy has vibrations or temperature.", "known_errors": "Against 10 measured activation energies of H₂'s reaction with dangling bonds and of the H's loss, with zero-point terms, HSE06 was 0.35 eV off on average (16% of their size). That missed our marks, but beat predicting no change between like cases. The others' mean misses were: HISS 0.36 eV (17%), r²SCAN 0.39 eV (18%). At the Si and Ge of a channel, its barriers counted from H₂ in the gas were on average 0.33 eV too low (21%), and its energies to free an H atom 0.48 eV too high (18%). Some of the measured barriers count from H₂ dissolved in the oxide, which could move that first error by 0.1 eV (6%) either way. Those are all in Si, SiGe, SiC or SiO₂, and no other material's, passivant's or step's energy was checked. r²SCAN's anharmonic X–H stretches were on average 2.6% from 12 measured ones, some of them on free surfaces. That failed our check, as it did no better between like cases than predicting no change. Against 10 measured levels of dangling bonds at Si and SiC under SiO₂, HSE06 was 0.58 eV off on average (28% of the gap). That failed our check, as it did no better between like cases than predicting no change. On Si its +1/0 levels were on average 0.31 eV too low (28%), and its 0/−1 levels 0.13 eV too high (12%). On SiC those of a C adatom over a second-layer C, which may not be the measured centre, were 2.01 eV too high (62%). Against 46 measured levels of main-group defects in bulk crystals, placed in the middle of such stacks' channels, HSE06 gave a value for 43, and was 0.13 eV off on average (7% of the gap). That missed our marks, but beat predicting no change between like cases. Against 24 measured levels of transition metals placed likewise, HSE06 was 0.18 eV off on average (13% of the gap). That passed our check. Against 9 measured levels in insulators, which are less surely assigned, HSE06 gave a value for 7, and was 0.54 eV off on average (8% of the insulator's calculated gap), mostly too low. That missed our marks, but beat predicting no change between like cases. Against 36 measured valence offsets at insulators, HSE06 was 0.73 eV off on average (36% of their size), mostly too low. That missed our marks, but beat predicting no change between like cases. HSE06's isotropic hyperfine couplings were a median of 22% from 9 measured ones. That missed our marks, but beat predicting no change between like cases. A 4×4 k-mesh moved r²SCAN's formation energies of seven defects by up to 0.03 eV (about 1%) in a stack on Si that is 12 Å wide, and a Si vacancy's by 0.18 eV (about 5%) in one of 11 Å. The search for forms had one round unless the method says two, and it can miss a lower one, above all in a glass. After one round, a harder search put some charge over 0.1 eV lower in r²SCAN in 18 of 70 random defects, by 0.55 eV on average (19% of those formation energies) and up to 1.3. After two, a third round did so in 8 of 50 others, by 0.47 eV on average (23% of those formation energies) and up to 1.0. A state with fewer than two unpaired electrons had our DFT code's light search for lower electronic states, and its standard one lowered none of 180 such states. In 139 defects, VASP's r²SCAN levels on the same structures differed by 0.02 eV on average (0.8% of the first layer's HSE06 gap). In 73 cases drawn at random, a wider search from another seed found a passivated form over 0.1 eV lower in r²SCAN for 21, by up to 3.44 eV (74% of its binding energy). In 69 cases, VASP's r²SCAN binding energy on the same structures differed by 0.03 eV on average (0.5%).", "notes": ["The passivated site is the clean stack's own, which was built round this H.", "In each charge the search preferred forms in which the passivant stays as a cap on that atom. One with other bonds can be lower.", "The lone interstitial: In HSE06's charge +1 it brings the new bond N138–H237. In HSE06's charge −1 it brings the new bond Si176–H237.", "Bare: The defect may have further levels in its own layer's wider gap, since a charge whose orbital lies in the bands of Si can't be kept on it here.", "Bare: At a level outside the gap of Si, one of the two charges would in time give its carrier to those bands. It stays at the defect here, since this thin cell's gap is wider or its own atoms hold it.", "With the passivant: No other charge was run, as no form had an orbital at the defect that could take one in that range. This cell can't show a shallow level.", "With the passivant: The defect may have further levels in its own layer's wider gap, since a charge whose orbital lies in the bands of Si can't be kept on it here."], "conventions": "Edges, levels and orbitals count from each functional's own valence edge of Si, where that layer comes nearest to the bare defect, though a lone interstitial inside that layer counts from the edge at its own place. A built-in field makes that edge vary with depth, which moves any energy that changes the charge. A binding energy is what it takes to remove the passivant, and a reaction energy is negative where passivation gives energy off. An energy at an edge or at mid-gap has the Fermi level there in Si, and each defect in its lowest held charge. Atoms keep their numbers in the clean stack, added ones follow those, and z runs across the layers. Each near atom is at its periodic image nearest the defect, so a bond may cross the cell's edge. An IAO charge is an atom's charge in our DFT code's intrinsic atomic orbitals.", "band_edges_eV": {"HSE06": {"Si": {"valence": 0.0, "conduction": 1.13}, "amorphous Si₄O₅N₂": {"valence": -2.36, "conduction": 3.64}}, "HISS": {"Si": {"valence": 0.0, "conduction": 1.41}, "amorphous Si₄O₅N₂": {"valence": -2.69, "conduction": 4.17}}, "TASK": {"Si": {"valence": 0.0, "conduction": 1.0}, "amorphous Si₄O₅N₂": {"valence": -2.26, "conduction": 4.36}}, "r²SCAN": {"Si": {"valence": 0.0, "conduction": 0.76}, "amorphous Si₄O₅N₂": {"valence": -1.97, "conduction": 3.07}}, "G₀W₀ from HSE06, in the bulk crystal, on HSE06's scale, with no like correction to the defect's levels": {"known_error": "G₀W₀'s edges aren't shown to be better than the hybrids'. It has no vertex terms or vibrations, its gap of Si is 1.41 eV, or 26% over the 1.12 measured at room temperature, and a start from r²SCAN made seven crystals' gaps 6 to 15% narrower.", "Si": {"valence": -0.55, "conduction": 0.86}}}, "binding_energy_eV": {"against a free H atom": {"with both in charge 0": {"HSE06": 2.96, "HISS": 3.03, "r²SCAN": 2.96}, "at the valence edge": {"HSE06": 2.96, "HISS": 2.98, "r²SCAN": 2.96}, "at mid-gap": {"HSE06": 2.96, "HISS": 3.03, "r²SCAN": 2.96}, "at the conduction edge": {"HSE06": 2.96, "HISS": 3.03, "r²SCAN": 2.96}}, "against interstitial H, as found at one place 4.3 Å into the amorphous Si₄O₅N₂": {"at the valence edge, where HSE06 gives that the charge +1": {"HSE06": 1.32, "r²SCAN": 1.59}, "at mid-gap, where HSE06 gives that the charge +1": {"HSE06": 1.88, "r²SCAN": 1.89}, "at the conduction edge, where HSE06 gives that the charge −1": {"HSE06": 1.5, "r²SCAN": 1.51}}}, "reaction_energy_at_mid-gap_eV": {"exchanging atoms with H₂ molecules": {"HSE06": -0.7, "HISS": -0.77, "r²SCAN": -0.63}}, "effect on the gap of Si": {"bare, it is neutral across the gap; with the passivant, it is neutral across the gap": ["HSE06", "r²SCAN"], "bare, it has a deep level in the gap; with the passivant, it is neutral across the gap": ["HISS"]}, "lowest_held_charges_as_the_Fermi_level_rises_through_that_gap": {"bare": {"HSE06": ["0"], "HISS": ["+1", "0"], "TASK": ["0"], "r²SCAN": ["0"]}, "passivated": {"HSE06": ["0"], "HISS": ["0"], "r²SCAN": ["0"]}}, "charge_transition_levels_eV": {"bare": {"+1/0": {"HSE06": -0.12, "HISS": 0.05, "TASK": -0.55, "r²SCAN": -0.46}, "0/−1": {"HSE06": 1.31, "HISS": 1.68, "TASK": 1.19, "r²SCAN": 1.07}}, "passivated": "No deep level was found."}, "agreement_of_the_functionals": {"spread_of_the_binding_energy_at_mid-gap": "0.07 eV, or 2% of HSE06's binding energy", "all_give_the_reaction_with_the_elements_one_sign": true, "all_give_one_effect_on_the_gap": false}, "bare_at_mid-gap_in_HSE06": [{"charge": "0", "net_spin_moment_mu_B": 1, "atoms": [{"atom": "Si147", "bonds_angstrom": {"O186": 1.632, "N140": 1.735, "N132": 1.782}, "bond_angles_degrees": [88.8, 110.2, 124.1], "iao_charge": 1.22, "iao_charge_in_the_clean_stack": 1.41}], "largest_move_of_a_host_atom_angstrom": {"within 5 Å": 1.08, "beyond": 0.09}, "hirshfeld_spins": {"Si147": 0.67}, "hyperfine_couplings_MHz": [{"atom": "Si147", "isotope": "Si-29", "isotropic": -1045.5, "principal_values": [-1158.6, -990.1, -987.8]}, {"atom": "O186", "isotope": "O-17", "isotropic": -111.1, "principal_values": [-132.0, -101.5, -99.6]}, {"atom": "N132", "isotope": "N-14", "isotropic": 31.8, "principal_values": [27.7, 28.0, 39.7]}, {"atom": "Si183", "isotope": "Si-29", "isotropic": -28.6, "principal_values": [-32.6, -26.6, -26.6]}], "localised_orbitals": [{"eV": -0.97, "spin": "up", "filling": 1.0, "share_on_the_near_atoms": 0.84, "largest_shares": {"Si147": 0.5, "N132": 0.1, "N140": 0.08, "O186": 0.08}}, {"eV": 2.08, "spin": "down", "filling": 0.0, "share_on_the_near_atoms": 0.43, "largest_shares": {"Si147": 0.26}}], "included_correction_for_periodic_images_eV": 0.0}], "passivated_in_HSE06": [{"charge": "0", "net_spin_moment_mu_B": 0, "atoms": [{"atom": "Si147", "bonds_angstrom": {"H148": 1.465, "O186": 1.631, "N140": 1.717, "N132": 1.801}, "bond_angles_degrees": [88.1, 102.6, 103.8, 112.8, 116.0, 132.8], "iao_charge": 1.41, "iao_charge_in_the_clean_stack": 1.41}, {"atom": "H148", "bonds_angstrom": {"Si147": 1.465}, "iao_charge": -0.2, "iao_charge_in_the_clean_stack": -0.2}], "distances_across_the_defect_angstrom": {"Si147–H148": 1.46}, "largest_move_of_a_host_atom_angstrom": {"within 5 Å": 0.0, "beyond": 0.0}, "included_correction_for_periodic_images_eV": 0.0, "near_atoms_angstrom": {"Si147": [0.49, 0.55, -0.01], "H148": [-0.49, -0.55, 0.01], "O186": [0.56, 0.98, 1.56], "N132": [0.09, 1.46, -1.51], "N140": [1.97, 0.1, -0.74], "Si163": [1.15, 0.26, -2.29], "O209": [-0.88, -1.12, 2.29], "N139": [0.17, -1.16, -2.47], "Si183": [0.19, -0.02, 2.84], "N134": [-2.35, 0.43, -2.13], "Si180": [-1.47, 1.98, -2.05], "Si118": [-1.55, -1.11, -2.72], "Si155": [-2.38, -1.73, 2.08], "O212": [-2.84, -2.25, 0.59], "Si167": [3.65, 0.12, -0.85], "O215": [2.02, -2.9, -1.27], "Si160": [1.04, -2.67, -2.52], "N129": [-2.2, -2.62, -2.03], "Si171": [-3.48, -2.43, -0.9]}}], "hydrogen's_vibrations_in_r²SCAN": {"charge": "0", "stretches_with_only_that_bond's_atoms_moving_per_cm": [{"bond": "Si147–H148", "length_angstrom": 1.465, "with_H": {"harmonic": 2306, "anharmonic_fundamental": 2239}, "with_D": {"harmonic": 1659, "anharmonic_fundamental": 1624}}], "harmonic_modes_of_its_H_with_all_other_atoms_held_per_cm": [712, 1065, 2271], "their_zero_point_energy_eV": {"H": 0.251, "D": 0.178}}, "run_times": ["r²SCAN relaxation in our DFT code, 36 runs (235 to 237 atoms): 60 to 350 s each on 16 vCPUs (AMD EPYC, Intel Xeon, Intel Xeon 6975P-C).", "search of the defect's forms with the learned potential PET-MAD, 4 runs (235 to 237 atoms): 161 to 648 s each on 16 vCPUs (AMD EPYC, Intel Xeon).", "r²SCAN single point with a search for lower states in our DFT code, 8 runs (235 to 237 atoms): 84 to 219 s each on 16 vCPUs (AMD EPYC, Intel Xeon, Intel Xeon 6975P-C).", "r²SCAN rough single points on the proposed forms in our DFT code, 10 runs (235 to 237 atoms): 29 to 180 s each on 16 vCPUs (AMD EPYC, Intel Xeon).", "HSE06 relaxation in our DFT code, 2 runs (236 atoms): 245 to 416 s each on 16 vCPUs (AMD EPYC, Intel Xeon).", "HSE06 single point with a search for lower states in our DFT code, 7 runs (235 to 237 atoms): 29 to 38 s each on one H200.", "HSE06 relaxation in our DFT code, 7 runs (235 to 237 atoms): 14 to 27 s each on one H200.", "HISS single point with a search for lower states in our DFT code, 4 runs (235 to 236 atoms): 46 to 55 s each on one H200.", "TASK single point with a search for lower states in our DFT code, 4 runs (235 to 236 atoms): 90 to 179 s each on 16 vCPUs (AMD EPYC).", "relaxations with a learned potential, and not DFT, 7 runs (236 to 237 atoms): 6 to 14 s each on one shared H100.", "HSE06 single point with a search for lower states in our DFT code (236 atoms): 825 s on 32 vCPUs (Intel Xeon).", "HISS single point with a search for lower states in our DFT code (236 atoms): 788 s on 32 vCPUs (Intel Xeon).", "r²SCAN displacements of hydrogen in our DFT code (236 atoms): 852 s on 16 vCPUs (Intel Xeon)."]}